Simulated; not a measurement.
{"formula": "Ag3GaAl4", "space_group": "Pmn2_1", "property": "Bader charges", "method": {"name": "r²SCAN, with Bader's analysis of the density", "program": "our DFT code", "known_error": "In our tests on over 100 crystals, our DFT code's and VASP's mean charges of an element differed by 0.01 e in the median, and by about 0.3 e at most, in perchlorates, where our DFT code's match a calculation with all the electrons."}, "notes": ["Sites are numbered by element in the order of the structure's list, and are given only where an element's atoms differ by 0.05 e or more.", "A Bader charge is not an oxidation state: in a salt it's usually smaller, and in an alloy it also counts how the atoms share the space.", "Our own script averages the atoms' charges, and gives any maximum of the density on a bond between two like atoms of a non-metal or metalloid to those atoms.", "Electrons between the atoms, as in an electride, count as an atom's unless the density has a maximum there."], "values": {"mean_charges_e": {"Ag": -0.96, "Ga": -0.24, "Al": 0.78}, "charges_of_unlike_sites_e": {"Al1": 0.71, "Al2": 0.76, "Al3": 0.83}, "mean_basin_volumes_Å3": {"Ag": 22.3, "Ga": 19.2, "Al": 13.3}}, "structure": {"cell": {"a": 8.193, "b": 4.655, "c": 7.3}, "sites": [["Ag", "2a", 0, 0.1138, 0], ["Ag", "4b", 0.1993, 0.1395, 0.3334], ["Ga", "2a", 0, 0.6268, 0.2104], ["Al", "2a", 0, 0.1244, 0.6274], ["Al", "2a", 0, 0.6105, 0.8316], ["Al", "4b", 0.1896, 0.6314, 0.5165]], "relaxed_in": "r²SCAN", "starting_structure": "a calculated one from the Alexandria database"}, "ground_state": {"method": "r²SCAN", "program": "our DFT code", "energy_above_hull_meV_per_atom": 106, "magnetic_order": "none"}, "notes_on_the_results": {"notes": ["The remaining notes are on the crystal's structure and ground state.", "The crystal's relaxation began in space group P2_1 with 16 atoms in the primitive cell, and ended within 0.03 Å of the higher symmetry of space group Pmn2_1."]}, "run_times": {"this_property": ["Our DFT code, r²SCAN single point with Bader charges (16 atoms, 350 k-points): 70 s on 16 vCPUs (Intel Xeon)."]}}